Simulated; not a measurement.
{"formula": "MgSiO3", "space_group": "C2/c", "property": "point defect", "of": {"defect": "P on Si's site"}, "method": {"name": "HSE06 supercell at one k-point, with the atoms held where r²SCAN left them after a search in PBEsol, and corrected for its size", "program": "VASP 6.6.1, with our DFT code for the band gap and the permittivities, and pydefect 0.10.1 for the correction", "known_error": "Twenty donors' levels were 0.13 eV from measured ones on average, but the eight deeper than 0.1 eV were 0.3 off and the worst 1.2."}, "notes": ["Charges from +1 to −1 were calculated, in a supercell of 80 atoms whose images lie 9.6 Å apart. There, at one mean-value k-point, away from Γ, VASP relaxed twelve defect structures with PBEsol, and then, with r²SCAN, the best at each charge that the defect held. A relaxation stops, often at its first step in the second functional, once it is predicted to gain under 4 meV more in the first or 8 meV in the second, and that gain is counted. One that runs out of steps may have up to 50 meV left. The size correction (after Kumagai and Oba) uses a static permittivity of 6.1 to 8.3 by axis.", "Only the nearest neighbours are listed, so longer bonds may be left out.", "The remaining notes are on the crystal's structure and ground state.", "A real form can lie above another if it is made at high pressure or temperature. DFT can also misrank two forms, as r²SCAN puts rutile above anatase, and hcp Co above bcc.", "The gap in r²SCAN is typically 20 to 30% too narrow, by our tests."], "caution": "Some of these results are doubtful; see the notes after them.", "structure": {"cell": {"a": 9.39, "b": 8.818, "c": 4.993, "beta": 102.45}, "sites": [["Mg", "4e", 0, 0.0958, 0.25], ["Mg", "4e", 0, 0.7286, 0.25], ["Si", "8f", 0.2017, 0.4095, 0.2853], ["O", "8f", 0.1211, 0.2656, 0.1322], ["O", "8f", 0.1218, 0.0916, 0.6408], ["O", "8f", 0.1469, 0.4419, 0.5785]], "relaxed_in": "r²SCAN", "starting_structure": "a calculated one from the Materials Project"}, "values": {"host_band_gap_eV": 6.64, "stable_charges": [1, -1], "transition_levels": [{"charges": "+1/-1", "above_valence_band_eV": 4.91, "below_conduction_band_eV": 1.73}]}, "ground_state": {"method": "r²SCAN", "program": "our DFT code", "energy_above_hull_meV_per_atom": 9, "magnetic_order": "none"}, "notes_on_the_results": {"notes": ["VASP then ran HSE06 on three of the defect's structures and on the perfect cell, with the atoms held. Those are the states that were stable in r²SCAN or might become so, and the hybrid hasn't tested any other charge. The valence-band top is the perfect cell's highest level, moved by r²SCAN's step from its k-point to the true top, and the gap of 6.6 eV is HSE06's by our DFT code.", "As the Fermi level rises through the gap, the defect's charge goes from +1 to −1. (+1/−1) lies 4.91 eV above the valence-band top and 1.73 eV below the conduction-band bottom. It takes more than one electron at once (negative U), and there the charge 0 lies 1.08 eV higher.", "Counting from the valence-band top, the study from r²SCAN's energies, in the same gap, has (+1/0) at 4.73 eV; (0/−1) unsettled at 5.04 eV. That study's energy at a charge of 0 isn't plain r²SCAN's, whose self-interaction tends to spread a carrier. The trapped electron's energy is taken from its orbital, as calculated in the same structure without that carrier.", "At a charge of +1, it has 4 O at 1.50 to 1.59 Å, where Si had 4 O at 1.59 to 1.68 Å. At a charge of −1, it has 3 O at 1.54 to 1.66 Å, where Si had 4 O at 1.59 to 1.68 Å (of which 1 O is now 2.85 Å away), and lies 1.0 Å off the site.", "With self-interaction taken out, the study in r²SCAN traps an electron 1.91 eV from the conduction-band bottom, at a charge of 0. Methods can differ by half an eV or more on such a carrier, even on one structure.", "HSE06 often makes so wide a gap too narrow, by a few tenths of an eV or, in the widest, by over 2 eV, so levels may lie further from one edge or both than is given, and one just inside the true gap may be missed.", "The remaining notes are on the crystal's structure and ground state.", "The crystal lies 9 meV per atom above another structure of this formula, a measured one (COD 1548551) in space group P2_1/c."]}, "run_times": {"this_property": ["Our DFT code, r²SCAN single point (20 atoms, 48 k-points): 9 s on 4 vCPUs (AMD EPYC).", "Our DFT code, HSE06 single point with band energies (20 atoms, 36 k-points, bands at 1 k-point): 38 s on 16 vCPUs (AMD EPYC).", "Our DFT code, r²SCAN single point with band energies (20 atoms, 90 k-points, bands at 4 k-points): 12 s on 4 vCPUs (AMD EPYC).", "Our DFT code, r²SCAN DFPT Γ-point phonons, permittivity and Born charges with their ground state (20 atoms, 48 k-points, further k-points of its own for the field's response): 43 s on 16 vCPUs (AMD EPYC).", "pydefect, finite-size charge corrections, 21 runs: 2 to 4 s each on 4 vCPUs, summing to 64 s.", "Its runs, timed or not, include those on the perfect crystal, and the semilocal search for the defect's structures."]}}